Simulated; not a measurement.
{"formula": "Ba2NdCu3O6", "space_group": "P4/mmm", "property": "magnetic ground state among collinear orders", "method": {"name": "r²SCAN+U (U = 3 eV on Cu)", "program": "our DFT code", "known_error": "It can choose the wrong order, or give one to a crystal that really has none, and on three antiferromagnets of divalent Cu in our tests, r²SCAN with a U made the strongest coupling 1.3 to 1.9 times the measured one. Its competing phases and elements may have used one too. Put on one zero, their energies agreed within 0.13 meV per atom in nine of ten, but about one magnetic run in fifty ended in another state."}, "notes": ["The moments are spins alone, and a site's is that within a sphere whose radius is about 0.4 of its atom's shortest bond.", "A label such as Cu2 counts that element's sites, in the structure's order.", "Nd is calculated as trivalent, with its 4f electrons held in the core, so their moment and levels are left out. Its PAW file is pslibrary's, regenerated with an added f projector that was set by agreement with VASP.", "In our tests on ten oxides and oxychlorides of divalent Cu, the gap in r²SCAN with a U missed measured ones by 0.4 eV on average, and was from 1.0 too narrow to 0.4 too wide."], "caution": "Some of these results are doubtful; see the notes after them.", "values": {"magnetic_order_without_4f_moments": "antiferromagnetic", "kind_of_order_is_decided_in_this_method": true, "net_moment_without_4f_moments_μB_per_formula_unit": 0.0, "site_moments_without_4f_moments_μB": {"Cu2": [0.59, -0.59]}, "list_of_orders": [{"order": "the ground state's order (spins opposed in all of the Cu2–Cu2 pairs at 3.55 Å, all at 3.90 Å and all at 8.35 Å)", "energy_meV_per_magnetic_atom": -162}, {"order": "spins opposed in all of the Cu2–Cu2 pairs at 3.55 Å, all at 3.90 Å and none at 8.35 Å", "energy_meV_per_magnetic_atom": -162}, {"order": "spins opposed in none of the Cu2–Cu2 pairs at 3.55 Å, all at 3.90 Å and all at 8.35 Å", "energy_meV_per_magnetic_atom": -159}, {"order": "spins opposed in none of the Cu2–Cu2 pairs at 3.55 Å, all at 3.90 Å and none at 8.35 Å", "energy_meV_per_magnetic_atom": -159}, {"order": "parallel spins", "energy_meV_per_magnetic_atom": 0}]}, "structure": {"cell": {"a": 3.898, "c": 11.912}, "sites": [["Ba", "2g", 0, 0, 0.3084], ["Nd", "1a", 0, 0, 0], ["Cu", "1d", 0.5, 0.5, 0.5], ["Cu", "2h", 0.5, 0.5, 0.1468], ["O", "2h", 0.5, 0.5, 0.348], ["O", "4i", 0, 0.5, 0.1285]], "relaxed_in": "r²SCAN+U (U = 3 eV on Cu)", "starting_structure": "a calculated one from the Materials Project"}, "ground_state": {"method": "r²SCAN+U", "program": "our DFT code", "energy_above_hull_meV_per_atom": 0}, "notes_on_the_results": {"notes": ["By their coarse meshes of k-points, the list's energies can be several meV off.", "Spins are opposed in all of the Cu2–Cu2 pairs at 3.50 Å and in all at 3.90 Å. The spins form (112) layers 1.0 to 1.5 Å apart, two up and two down. The pairs that O bridges at over 140° are Cu–O–Cu at 3.90 Å (167°), all opposed.", "This is the lowest state found from 13 collinear starts. The list's distances and energies, per magnetic atom, are from rougher runs with fewer k-points, on the structure relaxed from parallel spins. With the two compared states relaxed and with the full k-points, this state lies 167 meV per magnetic atom below parallel spins. The list leaves out further states, from −87 up. In the list, the state at 0 is a metal. The atoms that count as magnetic here are 2/3 of the Cu.", "The electrons with a U may settle in several states, and this is the lowest that a search found in this cell."]}}